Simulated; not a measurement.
{"formula": "Sc2Ni2Sn", "space_group": "P4/mbm", "property": "surface energy and work function", "of": {"face": "(1 1 0)", "termination": "half a plane of Sn, with Sc at 0.81 Å beneath it as cut"}, "method": {"name": "r²SCAN on a slab", "program": "dft", "known_error": "In our r²SCAN tests, work functions were 0.2 eV too low on average and up to 0.7 (37 faces of 16 crystals), and five elements' mean surface energies within 21% of measurement; compounds' are untested."}, "notes": ["The slab has no spin, so any moment that Ni would take up at the face is left out.", "The surface stress is rough: in our test on one face of a metal, it went from 0.8 to 1.9 N/m with the mesh and the thickness.", "The cut leaves half of one plane on each side, and a face that ends in a whole plane can have very different values.", "The cut breaks 23.8 Sc–Sn (3.12 Å), 11.9 Ni–Sn (2.80 Å) and 11.9 Sc–Ni (2.67 Å) bonds per nm², for the two new faces together.", "The slab is bare and stoichiometric. A learned potential (PET-OMat) chose its cut and starting positions, from which r²SCAN relaxed it. A reconstruction may have been missed, and no other thickness was tried.", "The values leave out spin–orbit coupling."], "caution": "The crystal's structure or ground state is in some doubt; see the notes after the results.", "values": {"surface_energy_J_per_m2": 1.59, "work_function_eV": 4.14, "tensile_surface_stress_averaged_over_directions_N_per_m": 1.4, "outer_atoms_move_out_from_slab_middle_A": {"Sn": -0.05}}, "structure": {"cell": {"a": 7.08, "c": 3.356}, "sites": [["Sc", "4g", 0.1693, 0.6693, 0], ["Ni", "4h", 0.3762, 0.8762, 0.5], ["Sn", "2b", 0, 0, 0.5]], "relaxed_in": "r²SCAN", "starting_structure": "a measured one from the Crystallography Open Database", "slab": {"atoms": 30, "thickness_A": 15.0, "surface_cell": {"a": 3.36, "b": 10.01, "gamma": 90.0}}}, "ground_state": {"method": "r²SCAN", "program": "dft", "energy_above_hull_meV_per_atom": 12, "magnetic_order": "none"}, "notes_on_the_results": {"notes": ["Another cut of this face gives 1.6 J/m², as the mean of its two sides.", "The remaining notes are on the crystal's structure and ground state.", "Learned potentials relaxed some other structures of this formula and put them higher, and DFT didn't calculate them, so one may still be lower."]}, "run_times": {"this_property": ["The learned potential PET-OMat, first guess at the structure, which DFT may not use (10 atoms): 10 s on 4 vCPUs (Intel Xeon).", "The learned potential PET-OMat, screening and relaxations of candidate slabs, 3 runs (at most 112 atoms): from 46 s (1 face) to 2.2 min (10 faces) on 16 vCPUs, summing to 4.1 min.", "r²SCAN relaxation in a fixed cell (50 atoms, 24 k-points, cell with vacuum, 6 steps): 6 s on one H100 GPU.", "r²SCAN relaxation in a fixed cell, 4 runs (cell with vacuum): from 42 s (30 atoms, 44 k-points, 4 steps) to 3.2 min (60 atoms, 22 k-points, 5 steps) on 16 vCPUs (AMD EPYC), summing to 6.2 min.", "r²SCAN single point, 3 runs: from 58 s (10 atoms, 1,360 k-points) to 4.7 min (50 atoms, 48 k-points, cell with vacuum) on 4 vCPUs (Intel Xeon 6975P-C), summing to 7.4 min.", "r²SCAN single point, 6 runs: from 27 s (10 atoms, 1,326 k-points) to 3.1 min (60 atoms, 51 k-points, cell with vacuum) on 16 vCPUs, summing to 8.3 min.", "Together these used 5.5 vCPU-hours and 6 s of an H100.", "These runs were for 5 cuts of its faces together."]}}